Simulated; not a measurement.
{"formula": "BaZnO2", "space_group": "P3_121", "property": "point defect", "of": {"defect": "interstitial H"}, "method": {"name": "r²SCAN supercell at one k-point, searched from several starting structures in PBEsol, relaxed in VASP, given its energies by single points in our DFT code, corrected for its size, and set against HSE06's band edges", "program": "VASP 6.6.1 for the supercells' structures, with our DFT code for their energies, our DFT code for the band edges and the permittivity, and pydefect 0.10.1 for the correction", "known_error": "Hydrogen's levels were 0.07 eV from measured ones on average in eight semiconductors, though in wide gaps it came out deep where a shallow state is also seen; formation energies were 0.5 eV off for Schottky and Frenkel pairs, nearly all in halides, and a like calculation of neutral oxygen vacancies was 0.8 eV off. All those tests but the oxygen vacancies' had VASP's energies for the supercells, and not our DFT code's. The cells weren't relaxed again in our DFT code, which would usually change the energies only slightly."}, "notes": ["Charges from +1 to −1 were calculated, in a supercell of 72 atoms whose images lie 10.2 Å apart. There, at one mean-value k-point, away from Γ, VASP relaxed eleven defect structures with PBEsol, and then, with r²SCAN, the best at each charge that the defect held. A relaxation stops, often at its first step in the second functional, once it is predicted to gain under 4 meV more in the first or 8 meV in the second, and that gain is counted. One that runs out of steps may have up to 50 meV left. The size correction (after Kumagai and Oba) uses a static permittivity of 13.2 to 14.4 by axis.", "Only its likeliest places were calculated, so a lower one may have been missed. Only the nearest neighbours are listed, so longer bonds may be left out. HSE06 often makes so wide a gap too narrow, by a few tenths of an eV or, in the widest, by over 2 eV, so levels may lie further from one edge or both than is given, and one just inside the true gap may be missed. The edges' error also passes into the formation energies of charged states, and of those with a shallow or localised carrier.", "The remaining notes are on the crystal's structure and ground state.", "The gap in r²SCAN is typically 20 to 30% too narrow, by our tests."], "caution": "Some of these results are doubtful; see the notes after them.", "values": {"host_band_gap_eV": 3.94, "stable_charges": [1, -1], "transition_levels": [{"charges": "+1/-1", "above_valence_band_eV": 2.79, "below_conduction_band_eV": 1.15}], "formation_energy_with_fermi_level_at_valence_band_top_eV": {"+1": -1.34, "-1": 4.24}, "formation_energy_with_fermi_level_in_mid_gap_eV": 0.63, "growth_for_these_energies": {"favours_the_defect": "most", "chemical_potentials_from_elements_at_0_K_eV": {"H": -0.71}, "in_equilibrium_with": ["H₂ gas at 1000 K and 1 bar"]}}, "structure": {"cell": {"a": 5.88, "c": 6.729}, "sites": [["Ba", "3a", 0.3458, 0, "1/3"], ["Zn", "3b", 0.4162, 0, "5/6"], ["O", "6c", 0.1269, 0.7035, 0.9592]], "relaxed_in": "r²SCAN", "starting_structure": "a measured one from the Crystallography Open Database"}, "ground_state": {"method": "r²SCAN", "program": "our DFT code", "energy_above_hull_meV_per_atom": 0, "magnetic_order": "none"}, "notes_on_the_results": {"notes": ["Aligned by the mean electrostatic potential, HSE06's valence-band top lies 0.83 eV below r²SCAN's, and its conduction-band bottom 0.29 eV above r²SCAN's, whose gap is 2.82 eV with the supercell's settings. Unless it is said below, a deep level stays put while those edges move, so its depth changes by that edge's shift.", "The formation energies and levels are from single points in our DFT code with r²SCAN, at the same k-point, on the structures that VASP relaxed: the perfect cell's and the defect's at charges of +1, 0 and −1, and also as the trapped electron distorts it. The elements' energies are our DFT code's too, as the chemical potentials are. The structures, the spins and the orbitals that decide which states count are VASP's. So are r²SCAN's own gap and band edges above.", "The level (+1/−1) takes more than one electron at once (negative U), and there the charge 0 lies 0.52 eV higher with its electron self-trapped (and its self-interaction taken out).", "At a charge of +1, it has 1 O at 0.98 Å. At a charge of −1, it has 1 Zn at 1.81 Å.", "These further numbers aren't settled. The distortion that traps the electron costs 1.24 eV, so that its light would peak at 2.08 eV.", "With the Fermi level at the valence-band top, the formation energy is 1.97 eV at a charge of 0. By these runs that charge is never stable.", "H₂ is taken as no richer than at 1000 K and 1 bar, and all else is at 0 K. Steam and hydrogen's other gaseous compounds are counted only as solids at 0 K, so in a crystal that hydrogen reduces easily the true formation energy is higher. With the Fermi level less than 1.34 eV above the valence-band top its energy is below zero, so it would form until it had pushed the Fermi level back."]}, "run_times": {"this_property": ["Our DFT code, r²SCAN single point, 6 runs: from 11 s (12 atoms, 4×4×4 k-mesh) to 2.5 min (73 atoms, 1 k-point, spin-polarised) on 4 vCPUs (Intel Xeon), summing to 7.5 min.", "Our DFT code, HSE06 single point with band energies (12 atoms, 4×4×4 k-mesh, bands at 1 k-point): 26 s on 16 vCPUs (AMD EPYC).", "Our DFT code, r²SCAN single point with band energies, 2 runs (12 atoms, 5×5×5 k-mesh): 8 s (bands at 4 k-points) and 26 s (bands at 16 k-points) on 4 vCPUs.", "Our DFT code, r²SCAN DFPT Γ-point phonons, permittivity and Born charges with their ground state (12 atoms, 100 k-points, 100-point k-mesh for the density and further k-points of its own for the field's response): 86 s on 4 vCPUs (AMD EPYC 9R45).", "pydefect, finite-size charge corrections, 16 runs: 2 to 3 s each on 4 vCPUs, summing to 35 s.", "Its runs, timed or not, include those on the perfect crystal, and any on an element, but not those behind its hull of competing phases."]}}